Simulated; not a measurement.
{"property": "binding of a point defect to a dislocation", "host": "AlAs", "host_structure": "zinc-blende", "dislocation": "90° Shockley partial", "burgers_vector": "1/6⟨112⟩, 2.32 Å long", "line": "⟨110⟩", "glide_plane": "{111}", "core": "Al core", "form": "glide set, with the double-period reconstruction", "defect": "As vacancy", "series": ["Substitutes for As, and its vacancy, at the 90° Shockley partial (Al core; double period) in AlAs, by defect", "As vacancy at the dislocations of AlAs, by dislocation"], "definition": "The defect's energy in the perfect crystal less that at its best place found at the core, each over the same cell without it, so that a positive value means attraction. The defect is defined by the atoms added and removed, and may take any shape. The main value has the Fermi level at the middle of each method's own gap, and on each side the charge that HSE06 makes stable there, among those found. The cores' own bands keep their filling.", "cell": "A periodic cell of 576 atoms, 16.1 Å long along the line, has two straight dislocations of opposite sign, joined by a ribbon of intrinsic stacking fault. Each lies 20 Å from the nearest other, and the cell was strained to cancel its mean stress, except along the line. The two cores are chemically unlike, and can carry opposite charges, which shifts each one's electrostatic potential. One dislocation takes the defect.", "method": "Plane-wave PAW DFT in our DFT code, at 0 K, with no vibrations or spin–orbit coupling. Every run has a cutoff of 330 eV (the middle of its fade, and below the program's default for many elements), with our DFT code's larger frozen core for As, and Gaussian smearing of 0.01 eV. r²SCAN relaxed the structures, at its own lattice. The values in HSE06 and a dielectric-dependent r²SCAN hybrid (12.1% exact exchange, which is 1/ε∞ in r²SCAN) are single points on those. Each supercell's energy follows our DFT code's search for lower electronic states, magnetic ones included. The reference is a perfect supercell of 576 atoms with the same length along the line. Forces are under 0.02 eV/Å, at the k-point (¼, ¼, ¼). Charged cells have Kumagai and Oba's correction, with r²SCAN's static permittivity (a mean of 10.3), and the two cells are aligned by the potential at the atoms farthest from the cores. A charge counts only where our own test finds its carriers bound to the defect, and not spread through the cell or along a core. A carrier that only a hybrid's own relaxation would trap is missed.", "search": "At the core the learned potential PET-MAD made 64 relaxations, from unlike sites and from random leaps. At each charge of the main search another learned potential relaxed 44 starts. In 144 more in all, a neighbour had filled the vacancy. DFT relaxed 38 structures: the lowest of those and some sites picked for their strain or bonding, and at other charges its own lowest and some with a bond opened. The perfect crystal was searched likewise, with 27 in DFT.", "known_errors": "This kind of calculation missed its small check against measurements. In Si, r²SCAN binds neutral O 44% and neutral B 90% more strongly than measured, and neutral Au 53% more weakly, though measurements average over sites. A weaker check of sites, mostly against images of nitride alloys, passed with 9 of 10: in eight cases in GaN, AlN and diamond (four from one experiment) r²SCAN puts the solute on the observed side of the core, as its size alone would, and in GaN it picks the dislocation that gathers more Al, but not the one that gathers more Mg. Binding energies in other hosts, and the charge levels, are unchecked. In 15 repeats, a cell with 1.8 times the atoms changed r²SCAN's binding by 0.025 eV (3%) on average, and by up to 0.08 eV (20%) for a charged dopant in GaAs. In 5, a longer line changed it by 0.016 eV (1%) on average. In 29 random cases, two searches from different seeds, one twice as wide and neither with exchanges of atoms, gave main values within 0.05 eV in 25. For a vacancy and an interstitial in SiC they differed by 0.6 and 0.7 eV (19 and 66%). In 6 cases the energy at some charge differed by over 0.1 eV, so the other charges and the levels are less sure. On 67 bindings in 14 semiconductors, r²SCAN in VASP differed by 0.024 eV (2%) on average, and at most by 0.18 eV (43%), for Cu in InP. That leaves out five in which VASP ended in another spin state, and those in which it gave no value. In 58 tests of r²SCAN, PBEsol and RPBE on small cells, these settings gave forces within 0.5% of those at 600 eV with the default cores.", "doubts": ["A charged defect's binding here includes the electrostatic potential of a charged line, which depends on the distance to the other core, and in a real crystal on its screening."], "charge": {"at_the_core": 1, "in_the_perfect_crystal": 1}, "binding_energy_eV": {"r²SCAN": 1.87, "HSE06": 1.9, "dielectric-dependent r²SCAN hybrid": 1.84}, "agreement": "All find attraction. They span 0.06 eV, or 3% of their mean size.", "by_charge": {"+3": {"r²SCAN at the core": "1 Al + 1 As at 1.11–1.64 Å from the defect's middle, 0.0 μB, but not stable while the clean core is neutral, so the core itself may hold these carriers", "r²SCAN in the perfect crystal": "4 Al at 3.05–3.06 Å from the defect's middle, 0.0 μB"}, "+2": {"r²SCAN at the core": "2 Al + 2 As at 1.91–2.40 Å from the defect's middle, 1.0 μB, but not stable while the clean core is neutral, so the core itself may hold these carriers", "r²SCAN in the perfect crystal": "4 Al at 2.73–2.76 Å from the defect's middle, 1.0 μB"}, "+1": {"r²SCAN at the core": "2 Al + 2 As at 1.99–2.39 Å from the defect's middle, 0.0 μB", "r²SCAN in the perfect crystal": "4 Al at 2.38–2.41 Å from the defect's middle, 0.0 μB", "binding_eV": {"r²SCAN": 1.87, "HSE06": 1.9}}, "0": {"r²SCAN at the core": "4 Al at 1.95–2.40 Å from the defect's middle, 1.0 μB", "r²SCAN in the perfect crystal": "4 Al at 2.18–2.22 Å from the defect's middle, 1.0 μB", "binding_eV": {"r²SCAN": 1.34}}, "−1": {"r²SCAN at the core": "4 Al at 1.88–2.24 Å from the defect's middle, 0.0 μB", "r²SCAN in the perfect crystal": "4 Al at 2.09 Å from the defect's middle, 0.0 μB", "binding_eV": {"r²SCAN": 1.17, "HSE06": 1.17}}, "−2": {"r²SCAN at the core": "not calculated", "r²SCAN in the perfect crystal": "a central Al with 3 Al + 3 As at 2.66–2.94 Å, 1.0 μB, and metastable, as freeing carriers to a band gains 0.21 eV"}, "−3": {"r²SCAN at the core": "changes the other dislocation's bonds, probably by passing carriers to it", "r²SCAN in the perfect crystal": "1 Al + 3 As at 1.52–2.27 Å from the defect's middle, 0.0 μB, and metastable, as freeing carriers to a band gains 0.30 eV"}}, "charge_levels": {"about": "Transitions between the charges that count, in eV above the perfect crystal's valence edge, so with no shallow, hydrogen-like ones. HSE06 has only the charges that r²SCAN makes stable, or nearly so, in or near its gap, at the core or in the crystal. The core's are given only within the window in which the clean core stays neutral, as judged by the clean array's bands and by opening a bond to trap two carriers. Here it's narrowed by a deeper trap, which separate runs found by relaxing a guest's charged form without the guest.", "r²SCAN": {"crystal's_gap": 1.81, "in_the_perfect_crystal": {"+3/+1": 0.08, "+1/−1": 1.09}, "window": [0.81, 1.29], "at_the_core": "none found", "binding_eV_with_the_Fermi_level_at_the_window's_ends": [1.87, 1.47]}, "HSE06": {"crystal's_gap": 2.09, "in_the_perfect_crystal": {"+3/+1": 0.34, "+1/−1": 1.26}, "window": [0.97, 1.68], "at_the_core": {"+1/−1": 1.63}, "binding_eV_with_the_Fermi_level_at_the_window's_ends": [1.9, 1.17]}}, "by_place": {"about": "r²SCAN's binding at each unlike place that it relaxed, with the charge +1 there and in the perfect crystal. It leaves out 1 where the defect didn't hold that charge or the other dislocation changed, which may be lower. A vacancy that hopped has no volume here.", "columns": ["x from the core's middle (Å)", "y", "the clean site's volume (% over the crystal's)", "nearest atoms", "binding (eV)"], "rows": [[-0.8, 0.6, null, "2 Al + 2 As at 1.99–2.39 Å from the defect's middle", 1.87], [0.6, -0.3, 1.4, "2 Al at 1.97–2.12 Å from the defect's middle", 1.67], [-0.4, 0.4, null, "2 As + 2 Al at 0.79–2.74 Å from the defect's middle", 1.61], [-0.9, -0.4, 2.1, "2 Al at 1.92–2.14 Å from the defect's middle", 1.58], [4.1, -0.4, -3.1, "3 Al at 1.88–2.69 Å from the defect's middle", 1.37], [-4.4, -0.4, -3.1, "3 Al at 1.91–2.58 Å from the defect's middle", 1.37], [1.1, -3.6, 4.6, "2 Al at 2.07–2.20 Å from the defect's middle", 0.7], [-10.6, -10.2, 0.1, "4 Al at 2.35–2.42 Å from the defect's middle", -0.02, "between the dislocations"]]}, "structures_in_r²SCAN": {"about": "Of the main states. Atoms are given in Å from the middle of the defect, with z along the line, and at the core y normal to {111}. The crystal's nearest neighbours are 2.46 Å apart.", "clean_core": {"period_ang": 8.03, "in_8.03_ang_of_line": {"rings_of_3_4_5_or_7_atoms": {"5": 4, "7": 8}, "atoms_without_their_four_usual_neighbours": {"Al bonded to 1 Al and 3 As": 4}}, "shortest_and_longest_bonds_ang": {"Al–As": [2.4, 2.6], "Al–Al": [2.57, 2.58]}, "least_and_greatest_bond_angle_deg": [92, 136]}, "at_the_core": {"ang_from_the_core's_middle": 1.0, "side": "the extra half-plane's (compressed)", "nearest_atoms": "2 Al + 2 As at 1.99–2.39 Å from the defect's middle", "moment_added_to_the_cell_muB": 0.0, "charge_correction_eV": 0.08, "atoms": ["Al 0.66 -0.47 1.82", "As 0.70 -0.82 -1.74", "As 0.59 2.02 0.76", "Al -1.93 -0.10 -1.40", "As -3.07 -0.90 0.67", "Al -0.39 3.03 -1.34", "Al -2.00 0.02 2.78", "Al 3.29 -0.10 -1.39", "Al 0.68 -3.30 -1.57", "As -2.67 2.27 -1.41", "Al 0.65 -3.17 2.29", "Al -0.47 3.26 2.61", "Al 2.79 3.11 0.66", "As 0.60 2.36 -3.48", "Al 1.16 0.01 -4.10", "Al 3.33 0.00 2.73", "Al 0.71 0.23 4.28"]}, "in_the_perfect_crystal": {"nearest_atoms": "4 Al at 2.38–2.41 Å from the defect's middle", "ang_off_its_site": 0.0, "host_atoms_that_moved_over_0.3_bonds": 0, "moment_added_to_the_cell_muB": 0.0, "charge_correction_eV": 0.08, "atoms": ["Al 0.00 -2.37 0.00", "Al 2.25 0.79 0.00", "Al -1.13 0.80 -1.97", "Al -1.13 0.80 1.97", "As 2.28 3.25 0.00", "As -2.30 -3.23 0.00", "As 1.15 -3.23 1.99", "As 3.43 -0.01 1.99", "As 1.15 -3.23 -1.99", "As 3.43 -0.01 -2.00", "As -1.14 3.25 -1.98", "As -3.44 -0.01 -1.98", "As -1.14 3.25 1.98", "As -3.45 -0.01 1.98", "As 0.01 -0.01 -3.99", "As 0.01 -0.01 3.99"]}}, "run_times": ["r²SCAN relaxation of the host alone in the dipole's cell, with a search for lower electronic states, in our DFT code (576 atoms): 30 s on one H100.", "a search of a defect's sites and shapes, with the learned potential PET-MAD, 2 runs (576 atoms): 192 to 431 s each on 16 vCPUs (AMD EPYC, Intel Xeon).", "r²SCAN relaxation of the defect in the dipole's cell, with a search for lower electronic states, in our DFT code, 38 runs (575 atoms): 29 to 106 s each on one H100.", "relaxations with a learned potential, and not DFT, 22 runs (575 atoms): 6 to 12 s each on one shared H100.", "HSE06 single point of the defect in the dipole's cell, with a search for lower electronic states, in our DFT code, 4 runs (575 atoms): 48 to 52 s each on one H100.", "HSE06 single point of the host alone in the dipole's cell, with a search for lower electronic states, in our DFT code (576 atoms): 49 s on one H100.", "r²SCAN relaxation of carriers that the clean core traps, in the dipole's cell, with a search for lower electronic states, in our DFT code, 2 runs (576 atoms): 29 to 52 s each on one H100.", "HSE06 single point of carriers that the clean core traps, in the dipole's cell, with a search for lower electronic states, in our DFT code (576 atoms): 49 s on one H100.", "dielectric-dependent r²SCAN hybrid single point of the defect in the dipole's cell, with a search for lower electronic states, in our DFT code (575 atoms): 73 s on one H100.", "dielectric-dependent r²SCAN hybrid single point of the host alone in the dipole's cell, with a search for lower electronic states, in our DFT code (576 atoms): 77 s on one H100.", "r²SCAN relaxation of the host alone in the perfect supercell, with a search for lower electronic states, in our DFT code (576 atoms): 24 s on one H100.", "r²SCAN relaxation of the defect in the perfect supercell, with a search for lower electronic states, in our DFT code, 27 runs (575 atoms): 25 to 90 s each on one H100.", "HSE06 single point of the defect in the perfect supercell, with a search for lower electronic states, in our DFT code, 7 runs (575 atoms): 46 to 59 s each on one H100.", "HSE06 single point of the host alone in the perfect supercell, with a search for lower electronic states, in our DFT code (576 atoms): 50 s on one H100.", "dielectric-dependent r²SCAN hybrid single point of the defect in the perfect supercell, with a search for lower electronic states, in our DFT code (575 atoms): 68 s on one H100.", "dielectric-dependent r²SCAN hybrid single point of the host alone in the perfect supercell, with a search for lower electronic states, in our DFT code (576 atoms): 72 s on one H100."]}